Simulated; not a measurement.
{"formula": "CuAl2O4", "space_group": "Fd-3m", "property": "vacancy", "of": {"defect": "Al vacancy", "charge": 0}, "method": {"name": "r²SCAN supercell, relaxed in a fixed cell", "program": "dft", "known_error": "In 25 pure metals the vacancy's energy was 0.3 eV from the measured one on average and up to 1.1 eV off, and five vacancies other than O's in compounds with a gap were 0.2 to 1.1 eV too low; no alloy or metallic compound was checked, and of magnetic compounds only two oxides, whose O vacancies were 0.3 and 0.9 eV too high."}, "notes": ["Only the neutral defect was calculated, though in a crystal with a gap a charged one may cost less.", "The remaining notes are on the crystal's structure and ground state.", "A real form can lie above another if it is made at high pressure or temperature. DFT can also misrank two forms, as r²SCAN puts rutile above anatase, and hcp Co above bcc.", "r²SCAN can choose the wrong magnetic order, or give one to a crystal that really has none."], "caution": "Some of these results are doubtful; see the notes after them.", "structure": {"origin_choice": 2, "cell": {"a": 8.079}, "sites": [["Cu", "8a", 0.125, 0.125, 0.125], ["Al", "16d", 0.5, 0.5, 0.5], ["O", "32e", 0.2643, 0.2643, 0.2643]], "relaxed_in": "r²SCAN", "starting_structure": "a calculated one from the Materials Project"}, "values": {"formation_energy_with_its_atom_put_in_its_element_eV": null, "element_as": null, "change_of_net_moment_muB": null}, "ground_state": {"method": "r²SCAN", "program": "dft", "energy_above_hull_meV_per_atom": 73, "magnetic_order": "antiferromagnetic"}, "notes_on_the_results": {"notes": ["Those differ slightly, which adds to the error of any difference between the runs, and can by itself fail a check.", "Its energy isn't settled. The crystal itself has a lower form, into which the defect lets it relax. With the atom put back, the supercell of 112 atoms relaxes to 3 meV per atom under the crystal, or 0.34 eV in all. There O has moved furthest, by 0.16 Å, and to within 0.1 Å the space group is C2/c. In a supercell of 112 atoms that repeats every 11.2 Å, the calculation gave 9.94 eV for the vacancy on Al, against fcc Al (space group Fm-3m). That is after 0.12 eV was taken off, by an estimate, for electrons or holes that crowd the bands. The vacancy is set against the supercell relaxed without it, which lies 0.34 eV under the undistorted crystal. The cell's net moment changed by 1.19 μB. A lone vacancy's energy in this crystal may be very different, so nothing here counts as a value. A learned potential (PET-OMat) gave DFT its first guess. 19 further starting structures for DFT had a new bond between two of the vacancy's anions, or one anion moved into the empty site. One of the second kind gave the lowest form. Its lead over the other forms may include the crystal's own gain.", "The remaining notes are on the crystal's structure and ground state.", "Another structure of this formula, one from the Materials Project in space group Cm, lies 8 meV per atom below the crystal.", "A distortion to a lower symmetry strains the crystal by up to 2.4% and shifts atoms by up to 0.05 Å, which is averaged out in the structure that is given.", "Without a U, the gap in r²SCAN of a compound with moments on an open d shell can be several times too narrow."]}, "run_times": {"this_property": ["The learned potential PET-OMat, relaxations of a supercell with a vacancy (111 atoms, 3 defect positions): 2.1 min on 16 vCPUs (AMD EPYC).", "r²SCAN relaxation in a fixed cell, 20 runs (2×2×2 k-mesh, spin-polarised): from 1.9 min (111 atoms, 7 steps) to 12 min (111 atoms, 19 steps) on 16 vCPUs (Intel Xeon), summing to 2.2 h.", "r²SCAN single point, 28 runs (spin-polarised): from 31 s (28 atoms, 192 k-points) to 12 min (111 atoms, 48 k-points) on 16 vCPUs (Intel Xeon), summing to 66 min.", "r²SCAN single point (28 atoms, 32 k-points, spin-polarised): 68 s on 4 vCPUs (Intel Xeon).", "r²SCAN relaxation in a fixed cell, 3 runs (111 atoms, 2×2×2 k-mesh, spin-polarised): from 2.6 h (39 steps) to 3.7 h (35 steps) on 16 vCPUs (Intel Xeon), summing to 9.3 h.", "Together these used 202 vCPU-hours.", "Its runs, timed or not, include those on the perfect crystal, but not any shared ones behind its element's energy."]}}